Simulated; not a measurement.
{"material": "Pm-3m LaCd(100) on P4/mmm MnAl(001)", "family": "joints between two conductors", "design": {"substrate": "MnAl", "film": "LaCd", "fit": 1}, "method": "One abrupt interface between two stoichiometric slabs in vacuum, at 0 K, with the film strained to the substrate. Indices are on the axes of each space group's standard setting. Each crystal was relaxed beforehand in r²SCAN+rVV10 in VASP. The learned potential PET-MAD ranked its faces and endings, and with D3 chose the arrangement, and but for magnetic metals and some other magnets set the film's thinning and inner displacements and each slab's far face, which DFT holds as they are. r²SCAN+rVV10 in our DFT code (PAW, 480 eV, dipole correction) relaxed up to 6 Å on each side of the interface, and the same atoms of each slab alone, for up to three pairs of endings. The values are those of the pair with the highest work of separation less the cost of its two cuts, which is the potential's less what the bare slabs gain in DFT.", "check_against_measurements": {"summary": "The works were compared with published values for 30 pairs. The 6 pairs of solid elements, whose values rest on estimated surface energies, were 0.27 J/m² off (root mean square), but the 24 of a metal on a carbide, nitride or boride, mostly measured as liquid drops and then raised by 28% (the median by which the solid metals' calculated surface energies exceed their liquids' measured surface tensions), were 1.3 J/m² too high on average, and their differences hardly beat predicting none (1.15 against 1.26 J/m²). The work functions of 41 faces, nearly all of elements, were 0.31 eV off, and 0.11 eV too low on average. Works between other compounds, and the distance, are unchecked. About a fifth of the library was added after this comparison: most of its magnets, ordered alloys and semimetals, every crystal of over 24 atoms, and those with Pr, Nd or a noble gas.", "properties": {"work of separation": {"bar": "missed, with an error in a change of 1.18 J/m², against a bar of 0.45 and 1.44 for predicting no change", "least_change_taken_as_resolved": "1.45 J/m²"}, "contact potential": {"bar": "missed, with an error in a change of 0.41 eV, against a bar of 0.30 and 0.82 for predicting no change", "least_change_taken_as_resolved": "0.45 eV"}}}, "warnings": ["r²SCAN often makes a magnetic metal's moments too large, as it may MnAl's.", "Nothing tests how far the two crystals would react in time, or whether this interface could be grown. Other faces, endings or oxygen contents can give very different values."], "substrate": {"formula": "MnAl", "space_group": "P4/mmm", "lattice_lengths_A": [2.79, 2.79, 3.52], "face": "(001)", "cells_in_the_ending": 1, "outer_planes_before_relaxing": "Mn, Al at 1.8 Å", "on_the_relaxed_bare_face": "each element's outermost atom lies at a depth of 0.0 Å for Mn and 1.8 Å for Al", "bare_work_function_eV": 3.85}, "film": {"formula": "LaCd", "space_group": "Pm-3m", "lattice_lengths_A": [3.905, 3.905, 3.905], "face": "(100)", "cells_in_the_ending": 1, "outer_planes_before_relaxing": "Cd, La at 2.0 Å", "on_the_relaxed_bare_face": "each element's outermost atom lies at a depth of 0.0 Å for Cd and 1.9 Å for La", "note": "The lattice lengths are the unstrained crystal's, and the bare levels the strained film's.", "bare_work_function_eV": 3.92}, "fit": "1 cell of LaCd(100) on 2 of MnAl(001), with [001] along [110], in 15.6 Å² and 22 atoms; the film is strained by +1.1% and +1.1% in the plane and −1.9% along its normal", "values": {"work_of_separation_J_per_m2": 2.52, "shortest_distance_across_A": 2.78, "contact_potential_eV": 0.07}, "standard_errors": {}, "definitions": {"work_of_separation_J_per_m2": "The energy to part the interface into two relaxed slabs, with the film still strained.", "shortest_distance_across_A": "The shortest distance between an atom of the substrate and one of the film.", "contact_potential_eV": "The film's work function less the substrate's, on the bare faces that join."}, "search": ["the learned potential PET-MAD, with D3's dispersion, relaxed 32 placings of 4 pairs of endings, and has a work of separation of 3.26 J/m² for this one", "MnAl ends, before relaxing and in one cell of its face, in Mn, Al at 1.8 Å", "LaCd ends, before relaxing and in one cell of its face, in Cd, La at 2.0 Å", "the potential has no spin, and was given Cr in place of Mn", "in the search, magnetic MnAl kept its bulk's structure throughout"], "other_endings": ["in the same DFT with MnAl ending in Al, Mn at 1.8 Å and LaCd ending in La, Cd at 2.0 Å, which ranks 0.12 J/m² behind: contact potential −1.54 eV and work of separation 2.38 J/m², with a bare work function of 4.39 eV for MnAl, a bare work function of 2.85 eV for LaCd and La–Al nearest across (its joined cell's furthest atom, of La, moved 0.16 Å)", "in the same DFT with LaCd ending in La, Cd at 2.0 Å, which ranks 0.33 J/m² behind: contact potential −1.00 eV and work of separation 2.20 J/m², with a bare work function of 2.85 eV for LaCd and La–Mn nearest across (its joined cell's furthest atom, of La, moved 0.21 Å)"], "bonding": "shortest distance across 2.78 Å (Cd–Mn, the film's atom first); contacts within 1.17 times their covalent radii and 0.7 Å of both atoms' shortest: Cd–Mn 25.7 per nm² at 2.78–2.79 Å", "magnetism": ["bulk MnAl is antiferromagnetic, with 3.1 µB on Mn, which came lowest from 6 collinear starts in VASP's r²SCAN before it was relaxed, by 30 meV for each magnetic atom; longer and non-collinear orders weren't tried, and the real crystal's may differ", "in our DFT code's spheres, which differ from VASP's, its magnetic atoms nearest the interface have 3.5 µB on Mn, against 3.8 µB on Mn at the bare face; inside the slab they have 3.1 µB on Mn", "MnAl's cells are counted as magnetic ones, and its slab's moments needn't cancel", "with spins started as in the bulk, the joined cell has −0.9 µB, and its parts 1.9"], "moments_of_the_structures_atoms_bohr_magnetons": [0.01, -3.11, -0.0, 3.06, -0.0, -3.11, -0.02, 3.5, 0.01, -3.11, -0.0, 3.06, -0.01, -3.11, -0.02, 3.5, -0.25, 0.01, -0.08, -0.04, -0.22, -0.04], "structure": {"cell_A": [[2.79, 2.79, 0.0], [-2.79, 2.79, 0.0], [0.0, 0.0, 38.4]], "symbols": "Al Mn Al Mn Al Mn Al Mn Al Mn Al Mn Al Mn Al Mn La Cd La Cd La Cd", "substrate_atoms": 16, "positions_from_the_learned_potential_A": [[1.4, 1.4, 7.63], [0.0, 0.0, 9.39], [1.4, 1.4, 11.15], [0.0, 0.0, 12.91], [1.4, 1.4, 14.67], [0.0, 0.0, 16.43], [1.4, 1.4, 18.19], [0.0, 0.0, 19.95], [1.4, 4.19, 7.63], [-0.0, 2.79, 9.39], [1.4, 4.19, 11.15], [-0.0, 2.79, 12.91], [1.4, 4.19, 14.67], [-0.0, 2.79, 16.43], [1.4, 4.19, 18.19], [-0.0, 2.79, 19.95], [-1.4, 4.18, 30.77], [1.39, 4.18, 29.06], [1.39, 1.39, 27.09], [-1.4, 1.4, 25.13], [-1.4, 4.18, 23.17], [1.39, 4.18, 21.82]], "relaxed_positions_A": [[1.4, 1.4, 7.63], [0.0, 0.0, 9.39], [1.4, 1.4, 11.15], [0.0, 0.0, 12.91], [1.4, 1.4, 14.67], [0.0, 0.0, 16.42], [1.4, 1.4, 18.18], [-0.0, 0.0, 19.95], [1.4, 4.19, 7.63], [0.0, 2.79, 9.39], [1.4, 4.19, 11.15], [0.0, 2.79, 12.91], [1.4, 4.19, 14.67], [-0.0, 2.79, 16.42], [1.39, 4.19, 18.17], [0.0, 2.79, 19.95], [-1.39, 4.18, 31.12], [1.4, 4.18, 29.41], [1.4, 1.4, 27.44], [-1.39, 1.4, 25.49], [-1.4, 4.19, 23.59], [1.4, 4.19, 21.91]], "largest_force_eV_per_A": 0.063}, "notes_on_the_results": {"warnings": ["The MnAl that is made as a ferromagnet has extra Mn (Fang et al., Sci. Rep. 8, 2525), which this crystal lacks."]}, "run_times": ["structure search with the learned potential PET-MAD and D3 (22 atoms): 82 s on 16 vCPUs (AMD EPYC).", "r²SCAN+rVV10 relaxation of a slab in our DFT code, 5 runs (16 to 22 atoms): 33 to 269 s each on 16 vCPUs (Intel Xeon).", "r²SCAN+rVV10 single point of a slab in our DFT code, 3 runs (6 to 22 atoms): 25 to 417 s each on 16 vCPUs (Intel Xeon).", "r²SCAN+rVV10 single point of a slab in our DFT code, 4 runs (16 to 22 atoms): 19 to 188 s each on 16 vCPUs (Intel Xeon).", "r²SCAN+rVV10 relaxation of a slab in our DFT code, 2 runs (6 atoms): 42 to 48 s each on 16 vCPUs (Intel Xeon)."]}